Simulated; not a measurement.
{"formula": "Cu2CdGeS4", "space_group": "Pmn2_1", "property": "relaxed structure and ground state", "method": {"name": "rVV10", "program": "VASP 6.6.1", "in_general": "The crystal is relaxed with density functional theory in VASP, a plane-wave PAW code, using rVV10, a nonlocal van der Waals functional, with spin. DFT starts from a learned potential's guess (PET-MAD or PET-OMat) where that lies near the starting structure, and from the starting structure too where the guess goes far. A few collinear magnetic orders are tried wherever a moment survives, and the relaxation keeps the starting symmetry unless such an order lowers it. All this is at 0 K, for perfectly ordered crystals, without zero-point energy, spin–orbit coupling or a Hubbard U. VASP gives the energies, forces and stresses, and our own optimiser moves the atoms and the cell, with the stress corrected for the finite cutoff."}, "structure": {"cell": {"a": 7.806, "b": 6.637, "c": 6.388}, "sites": [["Cu", "4b", 0.2492, 0.1712, 0], ["Cd", "2a", 0, 0.3426, 0.4985], ["Ge", "2a", 0, 0.676, 0.9958], ["S", "2a", 0, 0.3415, 0.9014], ["S", "2a", 0, 0.7044, 0.355], ["S", "4b", 0.2319, 0.8453, 0.8624]], "relaxed_in": "rVV10", "starting_structure": "a measured one from the Crystallography Open Database", "before_relaxation": {"space_group": "Pmn2_1", "cell": {"a": 7.692, "b": 6.555, "c": 6.299}, "sites": [["Cu", "4b", 0.248, 0.176, 0], ["Cd", "2a", 0, 0.348, 0.495], ["Ge", "2a", 0, 0.679, 0.99], ["S", "2a", 0, 0.351, 0.894], ["S", "2a", 0, 0.699, 0.338], ["S", "4b", 0.226, 0.844, 0.859]]}}, "values": {"volume_Å3_per_atom": 20.68, "density_g_per_cm3": 4.42, "formation_energy_eV_per_atom": -0.44, "band_gap_eV": 0.12, "least_direct_gap_eV": 0.12, "magnetic_order": "none"}, "measured": ["Measured at an unlisted temperature: a = 7.692 Å, b = 6.555 Å and c = 6.299 Å (Parthé et al., Acta Crystallographica B 25, 1164, 1969; COD 2107119). The relaxed volume is 4.2% larger. In the measured cell, the relaxed fractional coordinates put every atom within 0.09 Å of its measured place."], "notes_on_the_results": {"notes": ["Relaxed Cu₂CdGeS₄: space group Pmn2_1, 16 atoms in the primitive cell, 20.68 Å³ per atom, 4.42 g/cm³", "Neighbours: Cu has 4 S (2 at 2.32 and 2 at 2.34 Å) [CuS₄ tetrahedron, angles 103 to 115°]. Cd has 4 S (2 at 2.57 and 2 at 2.59 Å) [CdS₄ tetrahedron]. Ge has 4 S (2 at 2.29 and 2 at 2.30 Å) [GeS₄ tetrahedron, angles 104 to 112°]. S1 has 1 Ge at 2.30 Å, 2 Cu at 2.34 Å and 1 Cd at 2.57 Å. S2 has 1 Ge at 2.30 Å, 2 Cu at 2.32 Å and 1 Cd at 2.57 Å. S3 has 1 Ge at 2.29 Å, 2 Cu at 2.32 and 2.34 Å and 1 Cd at 2.59 Å. The shortest Cu–Cd distance is 3.77 Å, Cu–Ge 3.82 Å, Cd–Ge 3.87 Å and Cu–Cu 3.89 Å.", "Formation energy: −0.440 eV per atom, from fcc Cu (space group Fm-3m), hcp Cd (space group P6_3/mmc), Ge (space group Fd-3m) and orthorhombic S₈ (space group Fddd).", "Magnetism: no moments survive from a start with parallel spins.", "Band gap (rVV10): 0.12 eV, direct, at Γ."]}, "run_times": {"this_calculation": ["VASP, rVV10 single point, 3 runs (16 atoms): from 61 s (3×3×3 k-mesh, spin-polarised, light settings) to 2.0 min (64 k-points) on 32 vCPUs (AMD EPYC), summing to 4.2 min.", "The learned potential PET-OMat, finite-difference Hessian to precondition DFT's relaxation (16 atoms): 9 s on 4 vCPUs (Intel Xeon).", "VASP, rVV10 relaxation (16 atoms, 36 k-points, 3 steps): 3.2 min on 32 vCPUs (AMD EPYC).", "VASP, rVV10 single point with band energies (16 atoms, 72 k-points, bands at 109 k-points): 4.1 min on 32 vCPUs (AMD EPYC).", "Together these used 6.1 vCPU-hours."]}}